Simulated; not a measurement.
{"material": "amorphous Hf₂Pr₂O₇ on GaN", "family": "amorphous insulators on GaN and silicon carbide", "design": {"channel": "GaN", "host": "Pr", "guest": "Hf", "share": 0.5, "nitrogen": 0}, "what": "one periodic stack of amorphous Hf₂Pr₂O₇ and GaN(0001), with two interfaces", "formula": "Ga120Hf18Pr18H18N120O72", "method": "Quenched from the melt with the learned potential PET-MAD, and partly relaxed in r²SCAN (our DFT code) with the channel's inner planes held. The barriers use this stack's line-up, HSE06 edges for the channel, and dielectric-dependent PBE0 edges for the vibrating glass. The channel is two mirrored halves, whose backs are capped with hydrogen and face each other across a gap.", "check_against_measurements": {"summary": "Barriers for holes were compared with 18 photoemission values from three groups, mostly of simple oxides on GaN. A change of insulator within one group's values was 0.63 eV off, against 1.03 eV for predicting no change, but among the metal oxides alone it was hardly better than predicting no change. Barriers for electrons failed the same check (1.6 eV off, no better than no change), and oxynitrides, the interface's own dipole and the other properties are unchecked.", "properties": {"barrier for holes": {"bar": "missed, with an error in a change of 0.63 eV, where 0.5 was allowed and predicting no change gives 1.03", "least_change_taken_as_resolved": "0.65 eV"}}, "failed": {"barrier for electrons": "an error in a change of 1.63 eV, against a bar of 0.50 and 1.60 for predicting no change"}}, "known_limit": "Against 12 measured cases on GaN and SiC, ten of this method's conduction edges were within about 0.8 eV, as often high as low. MgO's was about 3 eV too low, and that of an oxide of Al and Ti 1.5 eV too high. So a change in the barrier for electrons between insulators was no better than predicting none. Where our DFT code holds a lanthanide's 4f shell in the core, it uses pslibrary's PAW files with an added f projector. That projector was set by agreement with VASP, so a repeat in VASP isn't wholly independent.", "caveats": ["The learned potential treated Pr as La. DFT has Pr with its 4f shell in the core, so the edges leave out any 4f levels.", "By our own rule, a cell is partly crystallised if its cations' strongest Bragg peak is over half a perfect crystal's. Glassy ones have 0.15 to 0.4 of it, and some lie between.", "The hybrid's gaps of these glasses can miss those of real films by about 2 eV either way. Silica's is 9.9 eV against a measured 8.9 (Afanas'ev and Stesmans, 2000), and MgO's barriers on GaN are 2.3 eV for holes and 0.1 for electrons, against a measured 1.2 and 2.8 (Supardan and colleagues, 2019)."], "against_photoemission": "This very pair wasn't compared. In the check's HfO₂ on GaN, the barrier for holes is 0.31 eV above the median of 2 series of measurements (whose values span 1.3 eV). This design may miss by another amount.", "quench_ps": 13.8, "partly_crystallised": false, "strongest_bragg_peak_of_the_cations": 0.198, "barriers_ev": {"electrons": 1.016, "holes": 1.3}, "r2scan_gap_at_one_k_point_ev": 2.43, "largest_force_left_ev_angstrom": 0.386, "structure_from_learned_potential": {"lattice_angstrom": [[9.567, 5.524, 0.0], [-9.567, 5.524, 0.0], [0.0, 0.0, 45.717]], "sites_fractional": [["Ga", 0.0014, 0.5022, 0.6163], ["Ga", 0.1706, 0.8399, 0.6173], ["Ga", 0.004, 0.0078, 0.6151], ["Ga", 0.1668, 0.3339, 0.6116], ["Ga", 0.3266, 0.6632, 0.611], ["Ga", 0.3351, 0.17, 0.6159], ["Ga", 0.503, 0.5153, 0.6128], ["Ga", 0.6808, 0.8433, 0.6091], ["Ga", 0.5019, 0.9915, 0.6129], ["Ga", 0.656, 0.3289, 0.6133], ["Ga", 0.8357, 0.6736, 0.6143], ["Ga", 0.8288, 0.1721, 0.6148], ["N", 0.1626, 0.6714, 0.6004], ["N", 0.3377, 0.003, 0.6014], ["N", 0.1696, 0.1665, 0.5997], ["N", 0.3313, 0.5007, 0.598], ["N", 0.5023, 0.8271, 0.5983], ["N", 0.4951, 0.3405, 0.6004], ["N", 0.6735, 0.6722, 0.5981], ["N", 0.8436, 0.0139, 0.5988], ["N", 0.661, 0.1652, 0.5992], ["N", 0.8306, 0.5001, 0.6023], ["N", 0.0042, 0.8394, 0.6014], ["N", 0.9992, 0.3376, 0.6002], ["Ga", 0.165, 0.6674, 0.5574], ["Ga", 0.3335, 0.0003, 0.5579], ["Ga", 0.1671, 0.1659, 0.5571], ["Ga", 0.3333, 0.4999, 0.556], ["Ga", 0.5, 0.8326, 0.556], ["Ga", 0.4985, 0.3337, 0.5573], ["Ga", 0.6676, 0.6665, 0.556], ["Ga", 0.8364, 0.0033, 0.5564], ["Ga", 0.6661, 0.1663, 0.5568], ["Ga", 0.8333, 0.5001, 0.558], ["Ga", 0.0011, 0.8345, 0.5579], ["Ga", 0.9995, 0.3341, 0.5573], ["N", 0.0, 0.5, 0.5429], ["N", 0.1667, 0.8333, 0.5429], ["N", 0.0, 0.0, 0.5429], ["N", 0.1667, 0.3333, 0.5429], ["N", 0.3333, 0.6667, 0.5429], ["N", 0.3333, 0.1667, 0.5429], ["N", 0.5, 0.5, 0.5429], ["N", 0.6667, 0.8333, 0.5429], ["N", 0.5, 0.0, 0.5429], ["N", 0.6667, 0.3333, 0.5429], ["N", 0.8333, 0.6667, 0.5429], ["N", 0.8333, 0.1667, 0.5429], ["Ga", 0.0, 0.5, 0.5001], ["Ga", 0.1667, 0.8333, 0.5001], ["Ga", 0.0, 0.0, 0.5001], ["Ga", 0.1667, 0.3333, 0.5001], ["Ga", 0.3333, 0.6667, 0.5001], ["Ga", 0.3333, 0.1667, 0.5001], ["Ga", 0.5, 0.5, 0.5001], ["Ga", 0.6667, 0.8333, 0.5001], ["Ga", 0.5, 0.0, 0.5001], ["Ga", 0.6667, 0.3333, 0.5001], ["Ga", 0.8333, 0.6667, 0.5001], ["Ga", 0.8333, 0.1667, 0.5001], ["N", 0.1667, 0.6667, 0.4861], ["N", 0.3333, 1.0, 0.4861], ["N", 0.1667, 0.1667, 0.4861], ["N", 0.3333, 0.5, 0.4861], ["N", 0.5, 0.8333, 0.4861], ["N", 0.5, 0.3333, 0.4861], ["N", 0.6667, 0.6667, 0.4861], ["N", 0.8333, 1.0, 0.4861], ["N", 0.6667, 0.1667, 0.4861], ["N", 0.8333, 0.5, 0.4861], ["N", 0.0, 0.8333, 0.4861], ["N", 1.0, 0.3333, 0.4861], ["Ga", 0.1667, 0.6667, 0.4433], ["Ga", 0.3333, 1.0, 0.4433], ["Ga", 0.1667, 0.1667, 0.4433], ["Ga", 0.3333, 0.5, 0.4433], ["Ga", 0.5, 0.8333, 0.4433], ["Ga", 0.5, 0.3333, 0.4433], ["Ga", 0.6667, 0.6667, 0.4433], ["Ga", 0.8333, 1.0, 0.4433], ["Ga", 0.6667, 0.1667, 0.4433], ["Ga", 0.8333, 0.5, 0.4433], ["Ga", 0.0, 0.8333, 0.4433], ["Ga", 1.0, 0.3333, 0.4433], ["N", 0.0, 0.5, 0.4293], ["N", 0.1667, 0.8333, 0.4293], ["N", 0.0, 0.0, 0.4293], ["N", 0.1667, 0.3333, 0.4293], ["N", 0.3333, 0.6667, 0.4293], ["N", 0.3333, 0.1667, 0.4293], ["N", 0.5, 0.5, 0.4293], ["N", 0.6667, 0.8333, 0.4293], ["N", 0.5, 0.0, 0.4293], ["N", 0.6667, 0.3333, 0.4293], ["N", 0.8333, 0.6667, 0.4293], ["N", 0.8333, 0.1667, 0.4293], ["Ga", 0.0, 0.5, 0.3865], ["Ga", 0.1667, 0.8333, 0.3865], ["Ga", 0.0, 0.0, 0.3865], ["Ga", 0.1667, 0.3333, 0.3865], ["Ga", 0.3333, 0.6667, 0.3865], ["Ga", 0.3333, 0.1667, 0.3865], ["Ga", 0.5, 0.5, 0.3865], ["Ga", 0.6667, 0.8333, 0.3865], ["Ga", 0.5, 0.0, 0.3865], ["Ga", 0.6667, 0.3333, 0.3865], ["Ga", 0.8333, 0.6667, 0.3865], ["Ga", 0.8333, 0.1667, 0.3865], ["N", 0.1667, 0.6667, 0.3725], ["N", 0.3333, 1.0, 0.3725], ["N", 0.1667, 0.1667, 0.3725], ["N", 0.3333, 0.5, 0.3725], ["N", 0.5, 0.8333, 0.3725], ["N", 0.5, 0.3333, 0.3725], ["N", 0.6667, 0.6667, 0.3725], ["N", 0.8333, 1.0, 0.3725], ["N", 0.6667, 0.1667, 0.3725], ["N", 0.8333, 0.5, 0.3725], ["N", 0.0, 0.8333, 0.3725], ["N", 1.0, 0.3333, 0.3725], ["H", 0.3333, 1.0, 0.3502], ["H", 0.1667, 0.1667, 0.3502], ["H", 0.3333, 0.5, 0.3502], ["H", 0.5, 0.8333, 0.3502], ["H", 0.6667, 0.6667, 0.3502], ["H", 0.6667, 0.1667, 0.3502], ["H", 0.8333, 0.5, 0.3502], ["H", 0.0, 0.8333, 0.3502], ["H", 1.0, 0.3333, 0.3502], ["Ga", 0.0003, 0.5006, 0.0018], ["Ga", 0.1637, 0.8281, 0.9999], ["Ga", 0.9958, 0.9927, 0.9989], ["Ga", 0.1607, 0.3272, 0.9985], ["Ga", 0.3284, 0.6623, 0.9993], ["Ga", 0.3326, 0.1622, 0.9999], ["Ga", 0.4923, 0.4931, 0.0006], ["Ga", 0.6616, 0.8268, 0.0018], ["Ga", 0.4994, 0.9953, 0.0006], ["Ga", 0.6721, 0.3275, 0.0008], ["Ga", 0.8301, 0.6598, 0.0016], ["Ga", 0.8263, 0.1551, 0.0014], ["N", 0.1661, 0.6658, 0.015], ["N", 0.3313, 0.9955, 0.0133], ["N", 0.1635, 0.1612, 0.0129], ["N", 0.3253, 0.493, 0.0139], ["N", 0.4962, 0.8277, 0.0145], ["N", 0.5007, 0.3276, 0.0133], ["N", 0.6622, 0.6596, 0.0141], ["N", 0.832, 0.9919, 0.0147], ["N", 0.6636, 0.1595, 0.0154], ["N", 0.8325, 0.4972, 0.0154], ["N", 0.9973, 0.8291, 0.0139], ["N", 0.9948, 0.3278, 0.0132], ["Ga", 0.1672, 0.667, 0.0571], ["Ga", 0.3332, 0.9994, 0.0565], ["Ga", 0.1661, 0.1661, 0.0562], ["Ga", 0.332, 0.4992, 0.0565], ["Ga", 0.4992, 0.8325, 0.057], ["Ga", 0.5003, 0.3327, 0.0564], ["Ga", 0.666, 0.6656, 0.057], ["Ga", 0.8338, 0.9989, 0.0571], ["Ga", 0.6661, 0.1657, 0.0574], ["Ga", 0.8333, 0.4997, 0.0575], ["Ga", 0.0001, 0.8334, 0.0567], ["Ga", 0.9998, 0.3327, 0.0565], ["N", 0.0, 0.5, 0.0708], ["N", 0.1667, 0.8333, 0.0708], ["N", 0.0, 0.0, 0.0708], ["N", 0.1667, 0.3333, 0.0708], ["N", 0.3333, 0.6667, 0.0708], ["N", 0.3333, 0.1667, 0.0708], ["N", 0.5, 0.5, 0.0708], ["N", 0.6667, 0.8333, 0.0708], ["N", 0.5, 0.0, 0.0708], ["N", 0.6667, 0.3333, 0.0708], ["N", 0.8333, 0.6667, 0.0708], ["N", 0.8333, 0.1667, 0.0708], ["Ga", 0.0, 0.5, 0.1136], ["Ga", 0.1667, 0.8333, 0.1136], ["Ga", 0.0, 0.0, 0.1136], ["Ga", 0.1667, 0.3333, 0.1136], ["Ga", 0.3333, 0.6667, 0.1136], ["Ga", 0.3333, 0.1667, 0.1136], ["Ga", 0.5, 0.5, 0.1136], ["Ga", 0.6667, 0.8333, 0.1136], ["Ga", 0.5, 0.0, 0.1136], ["Ga", 0.6667, 0.3333, 0.1136], ["Ga", 0.8333, 0.6667, 0.1136], ["Ga", 0.8333, 0.1667, 0.1136], ["N", 0.1667, 0.6667, 0.1276], ["N", 0.3333, 1.0, 0.1276], ["N", 0.1667, 0.1667, 0.1276], ["N", 0.3333, 0.5, 0.1276], ["N", 0.5, 0.8333, 0.1276], ["N", 0.5, 0.3333, 0.1276], ["N", 0.6667, 0.6667, 0.1276], ["N", 0.8333, 1.0, 0.1276], ["N", 0.6667, 0.1667, 0.1276], ["N", 0.8333, 0.5, 0.1276], ["N", 0.0, 0.8333, 0.1276], ["N", 1.0, 0.3333, 0.1276], ["Ga", 0.1667, 0.6667, 0.1704], ["Ga", 0.3333, 1.0, 0.1704], ["Ga", 0.1667, 0.1667, 0.1704], ["Ga", 0.3333, 0.5, 0.1704], ["Ga", 0.5, 0.8333, 0.1704], ["Ga", 0.5, 0.3333, 0.1704], ["Ga", 0.6667, 0.6667, 0.1704], ["Ga", 0.8333, 1.0, 0.1704], ["Ga", 0.6667, 0.1667, 0.1704], ["Ga", 0.8333, 0.5, 0.1704], ["Ga", 0.0, 0.8333, 0.1704], ["Ga", 1.0, 0.3333, 0.1704], ["N", 0.0, 0.5, 0.1844], ["N", 0.1667, 0.8333, 0.1844], ["N", 0.0, 0.0, 0.1844], ["N", 0.1667, 0.3333, 0.1844], ["N", 0.3333, 0.6667, 0.1844], ["N", 0.3333, 0.1667, 0.1844], ["N", 0.5, 0.5, 0.1844], ["N", 0.6667, 0.8333, 0.1844], ["N", 0.5, 0.0, 0.1844], ["N", 0.6667, 0.3333, 0.1844], ["N", 0.8333, 0.6667, 0.1844], ["N", 0.8333, 0.1667, 0.1844], ["Ga", 0.0, 0.5, 0.2272], ["Ga", 0.1667, 0.8333, 0.2272], ["Ga", 0.0, 0.0, 0.2272], ["Ga", 0.1667, 0.3333, 0.2272], ["Ga", 0.3333, 0.6667, 0.2272], ["Ga", 0.3333, 0.1667, 0.2272], ["Ga", 0.5, 0.5, 0.2272], ["Ga", 0.6667, 0.8333, 0.2272], ["Ga", 0.5, 0.0, 0.2272], ["Ga", 0.6667, 0.3333, 0.2272], ["Ga", 0.8333, 0.6667, 0.2272], ["Ga", 0.8333, 0.1667, 0.2272], ["N", 0.1667, 0.6667, 0.2412], ["N", 0.3333, 1.0, 0.2412], ["N", 0.1667, 0.1667, 0.2412], ["N", 0.3333, 0.5, 0.2412], ["N", 0.5, 0.8333, 0.2412], ["N", 0.5, 0.3333, 0.2412], ["N", 0.6667, 0.6667, 0.2412], ["N", 0.8333, 1.0, 0.2412], ["N", 0.6667, 0.1667, 0.2412], ["N", 0.8333, 0.5, 0.2412], ["N", 0.0, 0.8333, 0.2412], ["N", 1.0, 0.3333, 0.2412], ["H", 0.3333, 1.0, 0.2636], ["H", 0.1667, 0.1667, 0.2636], ["H", 0.3333, 0.5, 0.2636], ["H", 0.5, 0.8333, 0.2636], ["H", 0.6667, 0.6667, 0.2636], ["H", 0.6667, 0.1667, 0.2636], ["H", 0.8333, 0.5, 0.2636], ["H", 0.0, 0.8333, 0.2636], ["H", 1.0, 0.3333, 0.2636], ["O", 0.9903, 0.9793, 0.957], ["O", 0.6729, 0.7461, 0.7659], ["Hf", 0.0659, 0.8453, 0.873], ["O", 0.8107, 0.1884, 0.6541], ["O", 0.1955, 0.1871, 0.7096], ["O", 0.8054, 0.9567, 0.9106], ["Pr", 0.8283, 0.3718, 0.7503], ["O", 0.8364, 0.6602, 0.9601], ["Pr", 0.5915, 0.4005, 0.9341], ["O", 0.3206, 0.6621, 0.6516], ["O", 0.7628, 0.1079, 0.7687], ["O", 0.251, 0.5334, 0.7897], ["O", 0.1985, 0.4618, 0.7014], ["Pr", 0.5307, 0.1133, 0.683], ["O", 0.9172, 0.4948, 0.9075], ["O", 0.3189, 0.0291, 0.7148], ["O", 0.5125, 0.9448, 0.6519], ["Pr", 0.1957, 0.7083, 0.7902], ["O", 0.4748, 0.2111, 0.9012], ["O", 0.707, 0.3319, 0.9615], ["O", 0.6626, 0.8249, 0.9608], ["O", 0.3789, 0.8089, 0.8225], ["O", 0.802, 0.1204, 0.9618], ["Pr", 0.2833, 0.1641, 0.7561], ["Hf", 0.649, 0.9755, 0.9344], ["O", 0.1733, 0.3215, 0.6512], ["O", 0.7053, 0.3579, 0.853], ["O", 0.6377, 0.6332, 0.9146], ["O", 0.462, 0.416, 0.8555], ["O", 0.1179, 0.5814, 0.7448], ["Pr", 0.5588, 0.0237, 0.795], ["O", 0.1409, 0.7427, 0.8993], ["O", 0.4566, 0.8127, 0.7671], ["Hf", 0.0519, 0.5332, 0.8727], ["O", 0.9798, 0.2882, 0.7345], ["O", 0.3179, 0.1511, 0.9584], ["O", 0.5746, 0.7427, 0.8492], ["Pr", 0.797, 0.4826, 0.6777], ["O", 0.0284, 0.9828, 0.7748], ["Hf", 0.8456, 0.5062, 0.8206], ["Pr", 0.7, 0.6416, 0.8658], ["O", 0.7023, 0.1382, 0.9043], ["O", 0.8763, 0.006, 0.7176], ["O", 0.1411, 0.8977, 0.8319], ["Pr", 0.1862, 0.6737, 0.6887], ["O", 0.9146, 0.8923, 0.8533], ["Pr", 0.8733, 0.7432, 0.7509], ["Pr", 0.1427, 0.3471, 0.8212], ["Pr", 0.3852, 0.5739, 0.9254], ["O", 0.404, 0.3749, 0.794], ["O", 0.1322, 0.2626, 0.7709], ["Pr", 0.3367, 0.9543, 0.9257], ["O", 0.3269, 0.1622, 0.6573], ["O", 0.1832, 0.8598, 0.6583], ["O", 0.9446, 0.6292, 0.7862], ["Hf", 0.434, 0.8019, 0.8635], ["O", 0.005, 0.5143, 0.6575], ["O", 0.2634, 0.6107, 0.8731], ["O", 0.7104, 0.3362, 0.7958], ["O", 0.0074, 0.5191, 0.9617], ["Hf", 0.3344, 0.2309, 0.8731], ["O", 0.9403, 0.6394, 0.8563], ["O", 0.707, 0.273, 0.71], ["O", 0.0064, 0.0128, 0.6576], ["O", 0.1817, 0.1706, 0.8417], ["O", 0.9174, 0.7623, 0.9066], ["Hf", 0.9991, 0.6623, 0.9355], ["O", 0.0259, 0.49, 0.828], ["Hf", 0.1654, 0.1516, 0.937], ["O", 0.0038, 0.3317, 0.8788], ["O", 0.472, 0.4745, 0.961], ["Hf", 0.8428, 0.8498, 0.6802], ["Hf", 0.52, 0.7672, 0.6661], ["O", 0.4044, 0.5369, 0.7403], ["Pr", 0.9198, 0.3148, 0.9339], ["O", 0.1524, 0.8199, 0.9591], ["Hf", 0.5297, 0.3244, 0.8148], ["Hf", 0.8045, 0.8049, 0.9353], ["Pr", 0.845, 0.0765, 0.8657], ["Hf", 0.5306, 0.7395, 0.7361], ["O", 0.8312, 0.6926, 0.6553], ["O", 0.4085, 0.9608, 0.878], ["O", 0.2789, 0.3089, 0.9079], ["Pr", 0.9847, 0.2278, 0.6831], ["O", 0.4362, 0.1653, 0.8433], ["O", 0.5075, 0.5754, 0.6515], ["O", 0.6401, 0.0439, 0.8453], ["O", 0.6162, 0.3133, 0.6531], ["O", 0.4383, 0.7931, 0.7034], ["Hf", 0.1877, 0.4466, 0.7453], ["Pr", 0.3521, 0.3913, 0.681], ["O", 0.5076, 0.9931, 0.96], ["O", 0.8156, 0.5501, 0.7262], ["Hf", 0.5846, 0.1623, 0.8706], ["O", 0.3197, 0.6561, 0.96], ["O", 0.1282, 0.2916, 0.9578], ["Pr", 0.4984, 0.6198, 0.8014], ["O", 0.9989, 0.8486, 0.7049], ["O", 0.6494, 0.7418, 0.7004], ["O", 0.716, 0.8714, 0.6496], ["O", 0.6823, 0.5512, 0.8172], ["Hf", 0.0426, 0.0008, 0.8194], ["O", 0.9439, 0.1187, 0.8177], ["Hf", 0.9294, 0.1064, 0.7558], ["O", 0.4436, 0.1493, 0.7844], ["O", 0.1725, 0.0302, 0.899], ["O", 0.4984, 0.8212, 0.9089], ["Hf", 0.1787, 0.0133, 0.6849]]}, "structure_after_r2scan": {"lattice_angstrom": [[9.567, 5.524, 0.0], [-9.567, 5.524, 0.0], [0.0, 0.0, 45.717]], "sites_fractional": [["Ga", 0.0041, 0.5048, 0.6165], ["Ga", 0.1706, 0.8408, 0.6165], ["Ga", 0.0014, 0.0066, 0.614], ["Ga", 0.1639, 0.3327, 0.6131], ["Ga", 0.3273, 0.663, 0.6121], ["Ga", 0.3368, 0.1725, 0.6154], ["Ga", 0.5045, 0.5162, 0.614], ["Ga", 0.6797, 0.8425, 0.6079], ["Ga", 0.5042, 0.9957, 0.6119], ["Ga", 0.6573, 0.3291, 0.6129], ["Ga", 0.8347, 0.6682, 0.6125], ["Ga", 0.8329, 0.1747, 0.6163], ["N", 0.1657, 0.6732, 0.6004], ["N", 0.3382, 0.0045, 0.6008], ["N", 0.1691, 0.167, 0.5999], ["N", 0.331, 0.4998, 0.5991], ["N", 0.5012, 0.8275, 0.5984], ["N", 0.4969, 0.3423, 0.6001], ["N", 0.6729, 0.6712, 0.5977], ["N", 0.8427, 0.0151, 0.5984], ["N", 0.6655, 0.167, 0.5992], ["N", 0.8323, 0.4983, 0.6012], ["N", 0.0027, 0.8379, 0.6008], ["N", 0.0003, 0.3394, 0.6002], ["Ga", 0.1656, 0.6675, 0.5575], ["Ga", 0.3335, 0.0007, 0.5577], ["Ga", 0.1673, 0.1667, 0.5573], ["Ga", 0.3329, 0.4995, 0.5568], ["Ga", 0.4993, 0.8322, 0.5561], ["Ga", 0.4988, 0.3343, 0.5574], ["Ga", 0.667, 0.6658, 0.5558], ["Ga", 0.8365, 0.0042, 0.5563], ["Ga", 0.6674, 0.1668, 0.557], ["Ga", 0.8337, 0.4993, 0.5577], ["Ga", 0.001, 0.8344, 0.5576], ["Ga", 0.9996, 0.3342, 0.5577], ["N", 0.0, 0.5, 0.5429], ["N", 0.1667, 0.8333, 0.5429], ["N", 0.0, 0.0, 0.5429], ["N", 0.1667, 0.3333, 0.5429], ["N", 0.3333, 0.6667, 0.5429], ["N", 0.3333, 0.1667, 0.5429], ["N", 0.5, 0.5, 0.5429], ["N", 0.6667, 0.8333, 0.5429], ["N", 0.5, 0.0, 0.5429], ["N", 0.6667, 0.3333, 0.5429], ["N", 0.8333, 0.6667, 0.5429], ["N", 0.8333, 0.1667, 0.5429], ["Ga", 0.0, 0.5, 0.5001], ["Ga", 0.1667, 0.8333, 0.5001], ["Ga", 0.0, 0.0, 0.5001], ["Ga", 0.1667, 0.3333, 0.5001], ["Ga", 0.3333, 0.6667, 0.5001], ["Ga", 0.3333, 0.1667, 0.5001], ["Ga", 0.5, 0.5, 0.5001], ["Ga", 0.6667, 0.8333, 0.5001], ["Ga", 0.5, 0.0, 0.5001], ["Ga", 0.6667, 0.3333, 0.5001], ["Ga", 0.8333, 0.6667, 0.5001], ["Ga", 0.8333, 0.1667, 0.5001], ["N", 0.1667, 0.6667, 0.4861], ["N", 0.3333, 1.0, 0.4861], ["N", 0.1667, 0.1667, 0.4861], ["N", 0.3333, 0.5, 0.4861], ["N", 0.5, 0.8333, 0.4861], ["N", 0.5, 0.3333, 0.4861], ["N", 0.6667, 0.6667, 0.4861], ["N", 0.8333, 1.0, 0.4861], ["N", 0.6667, 0.1667, 0.4861], ["N", 0.8333, 0.5, 0.4861], ["N", 0.0, 0.8333, 0.4861], ["N", 1.0, 0.3333, 0.4861], ["Ga", 0.1667, 0.6667, 0.4433], ["Ga", 0.3333, 1.0, 0.4433], ["Ga", 0.1667, 0.1667, 0.4433], ["Ga", 0.3333, 0.5, 0.4433], ["Ga", 0.5, 0.8333, 0.4433], ["Ga", 0.5, 0.3333, 0.4433], ["Ga", 0.6667, 0.6667, 0.4433], ["Ga", 0.8333, 1.0, 0.4433], ["Ga", 0.6667, 0.1667, 0.4433], ["Ga", 0.8333, 0.5, 0.4433], ["Ga", 0.0, 0.8333, 0.4433], ["Ga", 1.0, 0.3333, 0.4433], ["N", 0.0, 0.5, 0.4293], ["N", 0.1667, 0.8333, 0.4293], ["N", 0.0, 0.0, 0.4293], ["N", 0.1667, 0.3333, 0.4293], ["N", 0.3333, 0.6667, 0.4293], ["N", 0.3333, 0.1667, 0.4293], ["N", 0.5, 0.5, 0.4293], ["N", 0.6667, 0.8333, 0.4293], ["N", 0.5, 0.0, 0.4293], ["N", 0.6667, 0.3333, 0.4293], ["N", 0.8333, 0.6667, 0.4293], ["N", 0.8333, 0.1667, 0.4293], ["Ga", 0.0, 0.5, 0.3865], ["Ga", 0.1667, 0.8333, 0.3865], ["Ga", 0.0, 0.0, 0.3865], ["Ga", 0.1667, 0.3333, 0.3865], ["Ga", 0.3333, 0.6667, 0.3865], ["Ga", 0.3333, 0.1667, 0.3865], ["Ga", 0.5, 0.5, 0.3865], ["Ga", 0.6667, 0.8333, 0.3865], ["Ga", 0.5, 0.0, 0.3865], ["Ga", 0.6667, 0.3333, 0.3865], ["Ga", 0.8333, 0.6667, 0.3865], ["Ga", 0.8333, 0.1667, 0.3865], ["N", 0.1667, 0.6667, 0.3725], ["N", 0.3333, 1.0, 0.3725], ["N", 0.1667, 0.1667, 0.3725], ["N", 0.3333, 0.5, 0.3725], ["N", 0.5, 0.8333, 0.3725], ["N", 0.5, 0.3333, 0.3725], ["N", 0.6667, 0.6667, 0.3725], ["N", 0.8333, 1.0, 0.3725], ["N", 0.6667, 0.1667, 0.3725], ["N", 0.8333, 0.5, 0.3725], ["N", 0.0, 0.8333, 0.3725], ["N", 1.0, 0.3333, 0.3725], ["H", 0.3333, 1.0, 0.3502], ["H", 0.1667, 0.1667, 0.3502], ["H", 0.3333, 0.5, 0.3502], ["H", 0.5, 0.8333, 0.3502], ["H", 0.6667, 0.6667, 0.3502], ["H", 0.6667, 0.1667, 0.3502], ["H", 0.8333, 0.5, 0.3502], ["H", 0.0, 0.8333, 0.3502], ["H", 1.0, 0.3333, 0.3502], ["Ga", 0.002, 0.5015, 0.0018], ["Ga", 0.1667, 0.8295, 1.0], ["Ga", 0.9976, 0.9934, 0.999], ["Ga", 0.1611, 0.3281, 0.9983], ["Ga", 0.3299, 0.6612, 0.9989], ["Ga", 0.3341, 0.1626, 1.0], ["Ga", 0.4941, 0.4921, 0.9997], ["Ga", 0.6629, 0.8269, 0.0013], ["Ga", 0.5008, 0.9957, 0.0002], ["Ga", 0.674, 0.3278, 0.9999], ["Ga", 0.832, 0.6602, 0.0013], ["Ga", 0.8273, 0.1549, 0.0011], ["N", 0.1683, 0.6665, 0.015], ["N", 0.3336, 0.9964, 0.0135], ["N", 0.1649, 0.1621, 0.0128], ["N", 0.3276, 0.4919, 0.0137], ["N", 0.4978, 0.8281, 0.0142], ["N", 0.5027, 0.3276, 0.0131], ["N", 0.6637, 0.6597, 0.0137], ["N", 0.8332, 0.992, 0.0145], ["N", 0.6651, 0.16, 0.0151], ["N", 0.8337, 0.4974, 0.0152], ["N", 0.9992, 0.8296, 0.0138], ["N", 0.9955, 0.328, 0.0131], ["Ga", 0.1676, 0.6672, 0.057], ["Ga", 0.3335, 0.9995, 0.0565], ["Ga", 0.1663, 0.1664, 0.0561], ["Ga", 0.3322, 0.499, 0.0563], ["Ga", 0.4992, 0.8325, 0.0567], ["Ga", 0.5007, 0.3326, 0.0562], ["Ga", 0.6661, 0.6656, 0.0567], ["Ga", 0.8337, 0.999, 0.057], ["Ga", 0.6662, 0.166, 0.0571], ["Ga", 0.8332, 0.4996, 0.0573], ["Ga", 0.0002, 0.8333, 0.0566], ["Ga", 0.9998, 0.3327, 0.0564], ["N", 0.0, 0.5, 0.0708], ["N", 0.1667, 0.8333, 0.0708], ["N", 0.0, 0.0, 0.0708], ["N", 0.1667, 0.3333, 0.0708], ["N", 0.3333, 0.6667, 0.0708], ["N", 0.3333, 0.1667, 0.0708], ["N", 0.5, 0.5, 0.0708], ["N", 0.6667, 0.8333, 0.0708], ["N", 0.5, 0.0, 0.0708], ["N", 0.6667, 0.3333, 0.0708], ["N", 0.8333, 0.6667, 0.0708], ["N", 0.8333, 0.1667, 0.0708], ["Ga", 0.0, 0.5, 0.1136], ["Ga", 0.1667, 0.8333, 0.1136], ["Ga", 0.0, 0.0, 0.1136], ["Ga", 0.1667, 0.3333, 0.1136], ["Ga", 0.3333, 0.6667, 0.1136], ["Ga", 0.3333, 0.1667, 0.1136], ["Ga", 0.5, 0.5, 0.1136], ["Ga", 0.6667, 0.8333, 0.1136], ["Ga", 0.5, 0.0, 0.1136], ["Ga", 0.6667, 0.3333, 0.1136], ["Ga", 0.8333, 0.6667, 0.1136], ["Ga", 0.8333, 0.1667, 0.1136], ["N", 0.1667, 0.6667, 0.1276], ["N", 0.3333, 1.0, 0.1276], ["N", 0.1667, 0.1667, 0.1276], ["N", 0.3333, 0.5, 0.1276], ["N", 0.5, 0.8333, 0.1276], ["N", 0.5, 0.3333, 0.1276], ["N", 0.6667, 0.6667, 0.1276], ["N", 0.8333, 1.0, 0.1276], ["N", 0.6667, 0.1667, 0.1276], ["N", 0.8333, 0.5, 0.1276], ["N", 0.0, 0.8333, 0.1276], ["N", 1.0, 0.3333, 0.1276], ["Ga", 0.1667, 0.6667, 0.1704], ["Ga", 0.3333, 1.0, 0.1704], ["Ga", 0.1667, 0.1667, 0.1704], ["Ga", 0.3333, 0.5, 0.1704], ["Ga", 0.5, 0.8333, 0.1704], ["Ga", 0.5, 0.3333, 0.1704], ["Ga", 0.6667, 0.6667, 0.1704], ["Ga", 0.8333, 1.0, 0.1704], ["Ga", 0.6667, 0.1667, 0.1704], ["Ga", 0.8333, 0.5, 0.1704], ["Ga", 0.0, 0.8333, 0.1704], ["Ga", 1.0, 0.3333, 0.1704], ["N", 0.0, 0.5, 0.1844], ["N", 0.1667, 0.8333, 0.1844], ["N", 0.0, 0.0, 0.1844], ["N", 0.1667, 0.3333, 0.1844], ["N", 0.3333, 0.6667, 0.1844], ["N", 0.3333, 0.1667, 0.1844], ["N", 0.5, 0.5, 0.1844], ["N", 0.6667, 0.8333, 0.1844], ["N", 0.5, 0.0, 0.1844], ["N", 0.6667, 0.3333, 0.1844], ["N", 0.8333, 0.6667, 0.1844], ["N", 0.8333, 0.1667, 0.1844], ["Ga", 0.0, 0.5, 0.2272], ["Ga", 0.1667, 0.8333, 0.2272], ["Ga", 0.0, 0.0, 0.2272], ["Ga", 0.1667, 0.3333, 0.2272], ["Ga", 0.3333, 0.6667, 0.2272], ["Ga", 0.3333, 0.1667, 0.2272], ["Ga", 0.5, 0.5, 0.2272], ["Ga", 0.6667, 0.8333, 0.2272], ["Ga", 0.5, 0.0, 0.2272], ["Ga", 0.6667, 0.3333, 0.2272], ["Ga", 0.8333, 0.6667, 0.2272], ["Ga", 0.8333, 0.1667, 0.2272], ["N", 0.1667, 0.6667, 0.2412], ["N", 0.3333, 1.0, 0.2412], ["N", 0.1667, 0.1667, 0.2412], ["N", 0.3333, 0.5, 0.2412], ["N", 0.5, 0.8333, 0.2412], ["N", 0.5, 0.3333, 0.2412], ["N", 0.6667, 0.6667, 0.2412], ["N", 0.8333, 1.0, 0.2412], ["N", 0.6667, 0.1667, 0.2412], ["N", 0.8333, 0.5, 0.2412], ["N", 0.0, 0.8333, 0.2412], ["N", 1.0, 0.3333, 0.2412], ["H", 0.3333, 1.0, 0.2636], ["H", 0.1667, 0.1667, 0.2636], ["H", 0.3333, 0.5, 0.2636], ["H", 0.5, 0.8333, 0.2636], ["H", 0.6667, 0.6667, 0.2636], ["H", 0.6667, 0.1667, 0.2636], ["H", 0.8333, 0.5, 0.2636], ["H", 0.0, 0.8333, 0.2636], ["H", 1.0, 0.3333, 0.2636], ["O", 0.9929, 0.9816, 0.9571], ["O", 0.6697, 0.7546, 0.7658], ["Hf", 0.0767, 0.8491, 0.874], ["O", 0.8288, 0.1968, 0.6555], ["O", 0.1861, 0.1922, 0.7049], ["O", 0.8031, 0.9505, 0.9086], ["Pr", 0.7903, 0.3792, 0.7527], ["O", 0.8415, 0.6621, 0.9597], ["Pr", 0.613, 0.4161, 0.9317], ["O", 0.3267, 0.6659, 0.653], ["O", 0.7397, 0.1434, 0.7728], ["O", 0.2487, 0.5593, 0.7893], ["O", 0.1709, 0.4609, 0.7023], ["Pr", 0.5116, 0.1108, 0.6832], ["O", 0.9215, 0.501, 0.9083], ["O", 0.3022, 0.0254, 0.713], ["O", 0.5201, 0.9571, 0.6508], ["Pr", 0.1801, 0.7222, 0.7922], ["O", 0.4845, 0.2153, 0.9029], ["O", 0.7137, 0.3327, 0.9607], ["O", 0.6666, 0.8254, 0.9604], ["O", 0.3821, 0.8146, 0.8235], ["O", 0.8034, 0.1182, 0.9615], ["Pr", 0.2468, 0.1414, 0.7517], ["Hf", 0.6517, 0.9755, 0.9339], ["O", 0.1575, 0.3192, 0.6526], ["O", 0.7417, 0.3754, 0.8593], ["O", 0.6445, 0.6387, 0.9145], ["O", 0.4796, 0.4246, 0.8608], ["O", 0.1558, 0.643, 0.7426], ["Pr", 0.5376, 0.0556, 0.7986], ["O", 0.1528, 0.752, 0.9002], ["O", 0.4735, 0.8442, 0.7688], ["Hf", 0.0438, 0.5227, 0.8725], ["O", 0.9705, 0.3324, 0.7432], ["O", 0.3154, 0.1461, 0.9587], ["O", 0.5805, 0.767, 0.8516], ["Pr", 0.8006, 0.4639, 0.6781], ["O", 0.0676, 0.9581, 0.778], ["Hf", 0.8401, 0.5062, 0.8225], ["Pr", 0.7148, 0.6701, 0.8659], ["O", 0.7106, 0.1384, 0.9042], ["O", 0.8956, 0.0439, 0.7316], ["O", 0.1605, 0.9044, 0.8337], ["Pr", 0.1898, 0.6917, 0.6894], ["O", 0.9295, 0.9058, 0.8529], ["Pr", 0.8727, 0.761, 0.7505], ["Pr", 0.1674, 0.3645, 0.8193], ["Pr", 0.3972, 0.5738, 0.925], ["O", 0.397, 0.4294, 0.8024], ["O", 0.144, 0.2838, 0.7693], ["Pr", 0.3443, 0.9654, 0.9256], ["O", 0.3294, 0.1662, 0.6563], ["O", 0.1815, 0.8647, 0.6572], ["O", 0.9292, 0.6158, 0.785], ["Hf", 0.4229, 0.8005, 0.8656], ["O", 0.0134, 0.5334, 0.6567], ["O", 0.2564, 0.6027, 0.8726], ["O", 0.6889, 0.3413, 0.7999], ["O", 0.0115, 0.5219, 0.9619], ["Hf", 0.3453, 0.2368, 0.8752], ["O", 0.9514, 0.6516, 0.856], ["O", 0.6923, 0.2667, 0.7103], ["O", 0.996, 0.0005, 0.6559], ["O", 0.1995, 0.185, 0.8419], ["O", 0.9253, 0.7684, 0.9066], ["Hf", 0.0089, 0.6679, 0.936], ["O", 0.0219, 0.4858, 0.8282], ["Hf", 0.1693, 0.1554, 0.9372], ["O", 0.0003, 0.3242, 0.8807], ["O", 0.4801, 0.4715, 0.9601], ["Hf", 0.8344, 0.824, 0.6758], ["Hf", 0.5254, 0.7853, 0.6664], ["O", 0.3996, 0.5675, 0.7357], ["Pr", 0.9206, 0.3166, 0.9343], ["O", 0.161, 0.8256, 0.9593], ["Hf", 0.5154, 0.3546, 0.816], ["Hf", 0.8131, 0.8114, 0.9354], ["Pr", 0.8504, 0.0833, 0.8642], ["Hf", 0.5372, 0.769, 0.7363], ["O", 0.8224, 0.6687, 0.6536], ["O", 0.4183, 0.9722, 0.8772], ["O", 0.2847, 0.3155, 0.9088], ["Pr", 0.9815, 0.2249, 0.6906], ["O", 0.4581, 0.1859, 0.8431], ["O", 0.5122, 0.5805, 0.6524], ["O", 0.6616, 0.0767, 0.8428], ["O", 0.6175, 0.308, 0.6521], ["O", 0.4472, 0.8246, 0.7028], ["Hf", 0.1884, 0.4807, 0.7465], ["Pr", 0.3384, 0.4138, 0.6822], ["O", 0.5108, 0.9936, 0.9597], ["O", 0.8067, 0.5635, 0.7235], ["Hf", 0.6026, 0.1789, 0.871], ["O", 0.32, 0.6464, 0.96], ["O", 0.1249, 0.2917, 0.9577], ["Pr", 0.4991, 0.6771, 0.8028], ["O", 0.9902, 0.864, 0.7046], ["O", 0.6634, 0.7762, 0.701], ["O", 0.7155, 0.8665, 0.6478], ["O", 0.6867, 0.5642, 0.8205], ["Hf", 0.0662, 0.0096, 0.8201], ["O", 0.9593, 0.1232, 0.8121], ["Hf", 0.9185, 0.1519, 0.7658], ["O", 0.426, 0.1909, 0.7835], ["O", 0.1807, 0.0382, 0.8999], ["O", 0.4909, 0.8209, 0.91], ["Hf", 0.1698, 0.021, 0.682]]}, "definitions": "The barrier for holes is the channel's valence edge less the insulator's, and that for electrons is the insulator's conduction edge less the channel's. By our own rule, the glass's valence edge passes over one filled level for every 20 anions, which in oxides usually puts it 0.2 to 0.7 eV under the highest, and with nitrogen can put it further. Its conduction edge passes over up to as many empty levels that are spread over fewer than ten atoms.", "run_times": ["r²SCAN and HSE06 on the channel's crystal in our DFT code (4 atoms): 11 s on 16 vCPUs (Intel Xeon).", "melt, quench and vibrations of the glass with PET-MAD, 6 runs (99 atoms): 1,685 to 2,152 s each on 4 vCPUs (AMD EPYC).", "r²SCAN relaxation of the glass in our DFT code, 6 runs (99 atoms): 180 to 931 s each on 16 vCPUs (AMD EPYC, Intel Xeon).", "levels of the glass in our DFT code, once with HSE06 and twice with dielectric-dependent PBE0, 6 runs (99 atoms): 366 to 1,686 s each on 16 vCPUs (AMD EPYC, Intel Xeon).", "melt and quench of the insulator on the channel with PET-MAD, 10 runs (276 atoms): 1,252 to 3,711 s each on 16 vCPUs (AMD EPYC).", "r²SCAN relaxation of the stack in our DFT code, 10 runs (366 atoms): 561 to 1,647 s each on 16 vCPUs (AMD EPYC, Intel Xeon)."]}